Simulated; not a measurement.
{"formula": "Na4BaO3", "space_group": "Cc", "property": "band gap", "method": {"name": "HSE06, without phonons or spin–orbit coupling, but for the values that name the coupling", "program": "dft", "known_error": "In our tests on 150 semiconductors to which it gave 1 to 4 eV, HSE06 missed the measured gap by 0.3 eV on average, and was up to about 1 eV too narrow in ionic ones."}, "notes": ["HSE06's band edges were sought on its k-mesh, at points where the ground state's bands lie at or near their edges, and where its own levels pointed to a narrower gap. So a place that symmetry doesn't fix is usually taken from those bands, and is only rough.", "Coordinates of k are in the reciprocal axes of the conventional cell."], "caution": "The crystal's structure or ground state is in some doubt; see the notes after the results.", "structure": {"cell": {"a": 12.945, "b": 5.664, "c": 8.182, "beta": 108.74}, "sites": [["Na", "4a", 0, 0.1824, 0], ["Na", "4a", 0.034, 0.2864, 0.643], ["Na", "4a", 0.1574, 0.1976, 0.3828], ["Na", "4a", 0.2036, 0.321, 0.0277], ["Ba", "4a", 0.3519, 0.223, 0.7628], ["O", "4a", 0.0363, 0.4874, 0.3801], ["O", "4a", 0.1665, 0.0108, 0.6474], ["O", "4a", 0.3609, 0.4771, 0.0278]], "relaxed_in": "r²SCAN", "starting_structure": "a calculated one from the Materials Project"}, "values": {"band_gap_eV": 3.0, "gap_type": "indirect, but nearly direct", "valence_top_at": "near k = (1, 0.27, 0)", "conduction_bottom_at": "Γ", "least_direct_gap_eV": 3.03, "least_direct_gap_at": "Γ", "band_gap_with_spin_orbit_eV": 2.99}, "ground_state": {"method": "r²SCAN", "program": "dft", "energy_above_hull_meV_per_atom": 79, "band_gap_eV": 2.13, "magnetic_order": "none"}, "notes_on_the_results": {"notes": ["The gap with spin–orbit coupling is HSE06's, less the 0.01 eV that the coupling takes from the gap in r²SCAN on this structure.", "The remaining notes are on the crystal's structure and ground state.", "Learned potentials relaxed some other structures of this formula and put them higher, and DFT didn't calculate them, so one may still be lower."]}, "run_times": {"this_property": ["HSE06 single point with band energies (16 atoms, 36 k-points, bands at 4 k-points): 37 s on 16 vCPUs (Intel Xeon).", "r²SCAN+SOC single point with band energies (16 atoms, 36 k-points, with a search for the band edges over many further k-points): 65 s on 16 vCPUs (Intel Xeon).", "Together these used 27 vCPU-minutes.", "Of these, the runs added for a study of the band edges with spin–orbit coupling (methods run: r²SCAN+SOC) used 17 vCPU-minutes.", "A calculation may also rest on runs that weren't added for it."]}}